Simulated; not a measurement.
{"formula": "Ba2CoPdO6", "space_group": "C2/m", "property": "relaxed structure and formation energy", "method": {"name": "r²SCAN+U (U = 2.3 eV on Co)", "program": "dft", "known_error": "On oxides and halides with a U in our tests, it missed measured formation enthalpies by 0.03 eV per atom and volumes by 1% on average. Its competing phases and elements may have used any of our builds. Put on one zero, their energies agreed within 0.13 meV per atom in nine of ten, but about one magnetic run in fifty ended in another state."}, "notes": ["A learned potential took the relaxation's first steps, and DFT finished it. No distortion of lower symmetry was looked for, except any that an order of spins or orbitals brings, so the crystal may be unstable against one.", "The hull is built from a list of measured and predicted phases of these elements, in the same method. Most of those were relaxed by a learned potential and then loosely by DFT, which in a few left the potential's cell as it was.", "The energies of the metals with a U, and of O₂, F₂ and Cl₂, each have a shift that is fitted to measured formation enthalpies.", "The states at the Fermi level are averaged over about 0.1 eV.", "A label such as Ba1 counts that element's sites, in the structure's order.", "The formation energy is relative to bcc Ba, Co's fitted energy, fcc Pd (ferromagnetic in r²SCAN, unlike the real metal; the moments lower that metal by about 10 meV per Pd atom) and O₂'s fitted energy.", "Our list of phases has no other structure of this formula, so none was compared.", "r²SCAN+U can choose the wrong magnetic order, or give one to a crystal that really has none.", "With a U, an order of the d orbitals can distort a crystal far more than it really does."], "caution": "Some of these results are doubtful; see the notes after them.", "structure": {"cell": {"a": 9.797, "b": 5.773, "c": 10.165, "beta": 110.43}, "sites": [["Ba", "4i", 0.1218, 0, 0.3747], ["Ba", "4i", 0.2924, 0, 0.8715], ["Co", "2a", 0, 0, 0], ["Co", "2d", 0, 0.5, 0.5], ["Pd", "4i", 0.408, 0, 0.233], ["O", "4i", 0.1971, 0, 0.1127], ["O", "4i", 0.3943, 0, 0.6193], ["O", "8j", 0.0415, 0.2505, 0.8759], ["O", "8j", 0.1199, 0.2783, 0.6264]], "relaxed_in": "r²SCAN+U (U = 2.3 eV on Co)", "before_relaxation": {"source": "a calculated one from the Alexandria database", "space_group": "R-3m", "cell": {"a": 5.763, "c": 28.904}, "sites": [["Ba", "6c", 0, 0, 0.1242], ["Ba", "6c", 0, 0, 0.2908], ["Co", "3a", 0, 0, 0], ["Co", "3b", 0, 0, 0.5], ["Pd", "6c", 0, 0, 0.4108], ["O", "18h", 0.1487, 0.8513, 0.4584], ["O", "18h", 0.1609, 0.8391, 0.0395]]}}, "values": {"formation_energy_eV_per_atom": -1.804, "energy_above_hull_meV_per_atom": 50, "band_gap_eV": 0.0, "states_at_fermi_level_per_eV_per_atom": 0.42, "unenhanced_sommerfeld_coefficient_mJ_per_K2_per_mol_of_atoms": 0.99, "density_g_per_cm3": 6.61, "volume_Å3_per_atom": 13.47, "magnetic_order": "ferrimagnetic", "kind_of_order_is_decided_in_this_method": false, "net_moment_μB_per_formula_unit": 2.0, "dimensions_of_bonding": 3, "is_polar": false, "nearest_neighbours_Å": {"Co–O": 1.85, "Pd–O": 1.98, "Ba–O": 2.82}, "neighbours": {"Ba1 and Ba2": "12 O at 2.82 to 3.06 Å", "Co1": "6 O (2 at 1.87 and 4 at 2.05 Å) [CoO₆ octahedron]", "Co2": "6 O (2 at 1.85 and 4 at 1.90 Å) [CoO₆ octahedron, angles 85 to 95°]", "Pd": "6 O at 1.98 to 2.01 Å [PdO₆ octahedron, angles 79 to 94°]", "O1, O2, O3 and O4": "1 Co at 1.85 to 2.05 Å, 1 Pd at 1.98 to 2.01 Å (Co–O–Pd 81 to 180°) and 4 Ba at 2.82 to 3.06 Å"}, "shortest_distances_of_other_pairs_Å": {"Co–Pd": 2.54, "Ba–Pd": 3.44, "Ba–Co": 3.47, "Ba–Ba": 3.96}, "lowest_mixture_of_other_formulas": [{"formula": "BaCoO3", "space_group": "P6_3/mmc", "share_of_atoms": 0.5, "formation_energy_eV_per_atom": -1.956, "structure_is_from": "the Materials Project"}, {"formula": "BaPdO3", "space_group": "P6_3cm", "share_of_atoms": 0.5, "formation_energy_eV_per_atom": -1.752, "structure_is_by_analogy": true}], "energy_above_that_mixture_meV_per_atom": 50}, "notes_on_the_results": {"notes": ["The crystal's relaxation began in space group R-3m with 20 atoms in the primitive cell, and didn't keep that symmetry.", "Through its 12 O, Ba1 shares faces with 7 Ba, 4 Co and 3 Pd, and corners with 9 Ba and 3 Pd. Through its 12 O, Ba2 shares faces with 7 Ba, 3 Co and 4 Pd, and corners with 9 Ba and 3 Co. Through its 6 O, Co1 shares faces with 8 Ba, and corners with 6 Pd. Through its 6 O, Co2 shares faces with 6 Ba and 2 Pd, and corners with 6 Ba. Through its 6 O, Pd shares faces with 7 Ba and 1 Co, and corners with 3 Ba and 3 Co.", "The magnetic order is undecided, since the lowest states are too close to rank with confidence.", "Occupations of the d shells' natural orbitals, out of 1 for each spin, with U = 2.3 eV on Co: Co1, majority 1.00 × 3, 0.97, 0.96 and minority 0.98, 0.33, 0.26, 0.24, 0.18; Co2, majority 1.00, 0.99 × 2, 0.55, 0.54 and minority 1.00, 0.99, 0.43, 0.41, 0.23.", "The electrons with a U may settle in several states, and this is the lowest that a search found in this cell. The orbitals with a U have less symmetry than the starting structure, and the atoms were free to follow.", "The crystal comes out as a metal with its U, which suits insulators: a U favours moments, and an order of charges or orbitals that would open a gap can be missed."]}, "run_times": {"relaxation_and_ground_state": ["The learned potential PET-OMat, first guess at the structure, which DFT may not use (20 atoms): 7 s on 4 vCPUs (AMD EPYC).", "r²SCAN+U single point, 22 runs (20 atoms, spin-polarised): from 14 s (24 k-points, light settings) to 1.9 min (32 k-points) on 4 vCPUs (AMD EPYC), summing to 14 min.", "r²SCAN+U single point, 28 runs: from 8 s (20 atoms, 108 k-points, light settings) to 2.7 min (40 atoms, 200 k-points, spin-polarised) on 16 vCPUs (AMD EPYC), summing to 15 min.", "r²SCAN+U search for the lowest filling of the orbitals, 4 runs (20 atoms, spin-polarised, light settings): from 24 s to 18 min (both of those: 15 k-points) on 4 vCPUs (AMD EPYC), summing to 45 min.", "r²SCAN+U single point (20 atoms, 32 k-points, spin-polarised): 10 min on 4 vCPUs (AMD EPYC).", "r²SCAN+U relaxation, 5 runs (spin-polarised): from 53 s (20 atoms, 160 k-points, 8 steps) to 4.0 min (40 atoms, 100 k-points, 9 steps) on 16 vCPUs (AMD EPYC), summing to 9.0 min.", "r²SCAN+U single point with band energies, 2 runs (20 atoms, 400 k-points, spin-polarised): 54 s (bands at 37 k-points) and 73 s (bands at 233 k-points) on 16 vCPUs (AMD EPYC).", "Together these used 12 vCPU-hours."]}}